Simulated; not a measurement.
{"material": "I4₁/amd YSi₂(001) on Pm-3m ZrRh₃(100)", "family": "joints between two conductors", "design": {"substrate": "ZrRh3", "film": "YSi2", "fit": 1}, "method": "One abrupt interface between two stoichiometric slabs in vacuum, at 0 K, with the film strained to the substrate. Each crystal was relaxed beforehand in r²SCAN+rVV10 in VASP. The learned potential PET-MAD ranked its faces and endings, and with D3 chose the arrangement, and but for a ferromagnet set the film's thinning and inner displacements and each slab's far face, which DFT holds as they are. r²SCAN+rVV10 in our DFT code (PAW, 480 eV, dipole correction) relaxed up to 6 Å on each side of the interface, and the same atoms of each slab alone, for up to three pairs of endings. The values are those of the pair with the highest work of separation less what its two cuts cost in the potential.", "check_against_measurements": {"summary": "The works were compared with published values for 30 pairs. The 6 pairs of solid elements, whose values rest on estimated surface energies, were 0.27 J/m² off (root mean square), but the 24 of a metal on a carbide, nitride or boride, mostly measured as liquid drops and then raised by 28% (the median by which the solid metals' calculated surface energies exceed their liquids' measured surface tensions), were 1.3 J/m² too high on average, and their differences hardly beat predicting none (1.15 against 1.26 J/m²). The work functions of 41 faces, nearly all of elements, were 0.31 eV off, and 0.11 eV too low on average. Works between other compounds, and the distance, are unchecked. About a fifth of the library was added after this comparison: most of its magnets, ordered alloys and semimetals, every crystal of over 24 atoms, and those with Pr, Nd or a noble gas.", "properties": {"work of separation": {"bar": "missed, with an error in a change of 1.18 J/m², against a bar of 0.45 and 1.44 for predicting no change", "least_change_taken_as_resolved": "1.45 J/m²"}, "contact potential": {"bar": "missed, with an error in a change of 0.41 eV, against a bar of 0.30 and 0.82 for predicting no change", "least_change_taken_as_resolved": "0.45 eV"}}}, "warnings": ["Nothing tests whether the two crystals would react, or whether this interface could be grown. Other faces, endings or oxygen contents can give very different values."], "substrate": {"formula": "ZrRh3", "space_group": "Pm-3m", "lattice_lengths_A": [3.922, 3.922, 3.922], "face": "(100)", "cells_in_the_ending": 1, "outer_planes_before_relaxing": "Rh₂, ZrRh at 2.0 Å", "bare_work_function_eV": 4.81}, "film": {"formula": "YSi2", "space_group": "I4_1/amd", "lattice_lengths_A": [3.953, 3.953, 14.593], "face": "(001)", "cells_in_the_ending": 1, "outer_planes_before_relaxing": "Si, Y at 1.2 Å, Si at 2.4 Å", "bare_work_function_eV": 4.48}, "fit": "1 cell of YSi₂(001) on 1 of ZrRh₃(100), with [100] along [010], in 15.4 Å² and 24 atoms; the film is strained by −0.8% and −0.8% in the plane and +1.2% along its normal", "values": {"work_of_separation_J_per_m2": 6.15, "shortest_distance_across_A": 2.29, "contact_potential_eV": -0.33}, "standard_errors": {}, "definitions": {"work_of_separation_J_per_m2": "The energy to part the interface into two relaxed slabs, with the film still strained.", "shortest_distance_across_A": "The shortest distance between an atom of the substrate and one of the film.", "contact_potential_eV": "The film's work function less the substrate's, on the bare faces that join."}, "search": ["the learned potential PET-MAD, with D3's dispersion, relaxed 32 placings of 2 pairs of endings, and has a work of separation of 6.31 J/m² for this one", "ZrRh₃ ends, before relaxing and in one cell of its face, in Rh₂, ZrRh at 2.0 Å", "YSi₂ ends, before relaxing and in one cell of its face, in Si, Y at 1.2 Å, Si at 2.4 Å"], "other_endings": [], "bonding": "shortest distance across 2.29 Å (Si–Rh, the film's atom first); contacts within 1.17 times their covalent radii and 0.7 Å of both atoms' shortest: Si–Rh 26.0 per nm² at 2.29–2.30 Å", "structure": {"cell_A": [[3.922, 0.0, 0.0], [0.0, 3.922, 0.0], [0.0, 0.0, 38.4]], "symbols": "Zr Rh Rh Rh Zr Rh Rh Rh Zr Rh Rh Rh Si Y Si Si Y Si Si Y Si Si Y Si", "substrate_atoms": 12, "positions_from_the_learned_potential_A": [[0.0, 3.92, 7.24], [1.96, 1.96, 7.17], [3.92, 1.96, 9.08], [1.96, 3.92, 9.09], [3.92, 0.0, 11.07], [1.96, 1.96, 11.05], [0.0, 1.96, 13.0], [1.96, 3.92, 13.0], [3.92, 0.0, 14.94], [1.96, 1.96, 14.96], [3.92, 1.96, 16.96], [1.96, 0.0, 16.95], [1.97, 3.92, 31.23], [0.01, 1.96, 30.13], [1.97, 0.0, 28.94], [0.01, 0.0, 27.67], [1.97, 1.96, 26.47], [0.01, 0.0, 25.35], [0.01, 1.96, 24.07], [1.97, 3.92, 22.93], [0.0, 1.96, 21.73], [1.96, 1.96, 20.51], [0.0, 3.92, 19.31], [1.96, 1.96, 18.16]], "relaxed_positions_A": [[0.0, 3.92, 7.24], [1.96, 1.96, 7.17], [3.92, 1.96, 9.08], [1.96, 3.92, 9.09], [3.92, 0.0, 11.07], [1.96, 1.96, 11.05], [-0.0, 1.96, 13.0], [1.96, 3.92, 13.0], [3.92, 0.0, 14.93], [1.96, 1.96, 14.94], [3.92, 1.96, 16.94], [1.96, 0.0, 16.93], [1.96, 3.92, 31.4], [0.0, 1.96, 30.3], [1.96, 0.0, 29.11], [0.0, 0.0, 27.84], [1.97, 1.96, 26.64], [0.01, 0.0, 25.52], [0.0, 1.96, 24.24], [1.96, 3.92, 23.02], [0.0, 1.96, 21.85], [1.96, 1.96, 20.56], [0.0, 3.92, 19.34], [1.96, 1.96, 18.13]], "largest_force_eV_per_A": 0.028}, "run_times": ["structure search with the learned potential PET-MAD and D3 (24 atoms): 85 s on 16 vCPUs (AMD EPYC).", "r²SCAN+rVV10 relaxation of a slab in our DFT code, 3 runs (12 to 24 atoms): 14 to 31 s each on 16 vCPUs (AMD EPYC).", "r²SCAN+rVV10 single point of a slab in our DFT code, 3 runs (12 to 24 atoms): 9 to 29 s each on 16 vCPUs (AMD EPYC)."]}